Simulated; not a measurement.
{"formula": "NiCrO4·H2O", "space_group": "C2/c", "property": "effective masses", "method": {"name": "r²SCAN+U without spin–orbit coupling or phonons, as the bare bands' conductivity masses, averaged over each edge's carriers at 300 K", "program": "The DFT code and BoltzTraP2 26.3.1"}, "notes": ["A carrier's mass is the harmonic mean over directions.", "The distance to the next band is the least at one k-point, among the states within 0.1 eV of the edge.", "The moments are held in their order, which a real crystal may have lost at 300 K. Another order, even of nearly the same energy, can halve or double a heavy mass.", "These masses can depend strongly on the U, and with the same U two codes differed by a quarter in one of our tests. Real carriers in such a crystal may hop as small polarons, which are left out.", "Coordinates of k are in the reciprocal axes of the conventional cell.", "The remaining notes are on the crystal's structure and ground state.", "In our tests on oxides of divalent Mn or Ni, the gap in r²SCAN with a U was mostly too narrow, by up to 1.8 eV.", "r²SCAN+U can choose the wrong magnetic order, or give one to a crystal that really has none."], "caution": "Some of these results are doubtful; see the notes after them.", "values": {"electron_mass_mₑ": 3.9, "electron_masses_by_direction_mₑ": {"at 2° from [101]": 3.4, "along b": 3.7, "at 9° from [10−1]": 4.9}, "electron_density_of_states_mass_mₑ": 4.5, "effective_density_of_conduction_states_at_300_K_per_cm3": 2.4e+20, "conduction_bottom_at": "zone-boundary point k = (0, 1, 0)", "distance_to_the_next_conduction_band_of_its_spin_eV": 0.17, "hole_mass_mₑ": 3.0, "hole_masses_by_direction_mₑ": {"along b": 1.8, "at 5° from a": 2.9, "at 5° from the normal to the ab plane": 11}, "hole_density_of_states_mass_mₑ": 5.3, "effective_density_of_valence_states_at_300_K_per_cm3": 3e+20, "valence_top_at": "zone-boundary point k = (0.5, 0.5, −0.5)", "distance_to_the_next_valence_band_of_its_spin_eV": 0.19}, "structure": {"cell": {"a": 6.882, "b": 8.118, "c": 7.603, "beta": 116.98}, "sites": [["Ni", "4a", 0, 0, 0], ["Cr", "4e", 0, 0.3297, 0.25], ["O", "4e", 0, 0.8765, 0.25], ["O", "8f", 0.1154, 0.2132, 0.1453], ["O", "8f", 0.1898, 0.4435, 0.4163], ["H", "8f", 0.1292, 0.1966, 0.8007]], "relaxed_in": "r²SCAN+U (U = 2.4 eV on Ni and 1 eV on Cr)", "starting_structure": "a calculated one from the Open Quantum Materials Database"}, "ground_state": {"method": "r²SCAN+U", "program": "dft", "energy_above_hull_meV_per_atom": 0, "magnetic_order": "antiferromagnetic"}, "notes_on_the_results": {"notes": ["HSE06 puts the valence top near k = (0.42, 0.59, −0.25), so the holes' masses may differ from these."], "on_the_method": {"known_error": "We have no test on magnets or on bands as narrow as its electrons', whose masses depend strongly on the functional and the U, and whose real carriers often hop as small polarons."}}, "run_times": {"this_property": ["r²SCAN+U single point with band energies, 6 runs (18 atoms, 243 k-points, spin-polarised): from 23 s (bands at 1 k-point) to 2.1 min (bands at 320 k-points) on 16 vCPUs, summing to 5.7 min.", "BoltzTraP2, band interpolation and Boltzmann transport (18 atoms, 12 bands, 679 irreducible k-points): 12 s on 4 vCPUs (AMD EPYC).", "Together these used 91 vCPU-minutes."]}}